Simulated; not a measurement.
{"formula": "TiRhZn6", "space_group": "P-6m2", "property": "orbital make-up of the electronic states", "method": {"name": "r²SCAN, with Löwdin's projections of the states", "program": "our DFT code", "known_error": "In our tests on 61 crystals, our DFT code and VASP agreed within 0.05 eV on a centre and 1 point on a share nine times in ten, but another choice of orbitals often changes a share by 10 to 60% of itself, and typically moves a centre by 0.1 eV, or by 0.3 for an early metal's d and 0.7 for a metal's p."}, "notes": ["Our DFT code projects the states on free atoms' orbitals, made orthogonal by Löwdin's method, and our own script averages over energy, so counts and shares are approximate.", "A shell's centre is the mean energy of the middle 80% of its filled states, over all its element's atoms, and its marks are the means around their 10% and 90% points. Its count includes its share of the bonds, so a formally empty shell has one too.", "In our tests against measurement (in arXiv:1505.05245 and arXiv:2007.11150), r²SCAN put the d states of Zn and Cd 1.6 to 3.2 eV too high.", "Energies are from the Fermi level, and states are counted down to −12 eV, or −17 for Ti 3d and Zn 3d. A shell may have gaps between its marks, so its centre is a mean and needn't be a level. Weight in a distant band can pull a mark far out, and the centre too.", "Densities of states are of both spins, and are converged to about 5%, except beside narrow peaks and in dips. Those at the Fermi level are averaged over about 0.1 eV, so beside a steep edge they take in its tail.", "The rest of the states lies in shells that aren't named, such as most elements' outer s, or in no orbital, as between the atoms. Most metals' empty p shells aren't projected on, so their neighbours' counts and shares take in part of that weight."], "values": {"filled_shells": {"Ti 3d": {"electrons_per_atom": 3.5, "centre_eV": -1.75, "lower_mark_eV": -5.6, "upper_mark_eV": -0.5}, "Rh 4d": {"electrons_per_atom": 8.8, "centre_eV": -2.57, "lower_mark_eV": -4.8, "upper_mark_eV": -1.0}, "Zn 3d": {"electrons_per_atom": 10.0, "centre_eV": -7.77, "lower_mark_eV": -8.4, "upper_mark_eV": -7.2}}, "states_at_the_fermi_level_per_eV_per_atom": 0.38, "mean_states_per_eV_per_atom_in_ranges_from_the_fermi_level": {"−1.5 to 0 eV": 0.49, "−0.3 to 0 eV": 0.25, "0 to 0.3 eV": 0.6, "0 to 1.5 eV": 0.54}, "shares_at_the_fermi_level_percent": {"Ti 3d": 47, "Rh 4d": 20, "Zn 3d": 2, "the rest": 32}, "states_at_the_fermi_level_per_eV_per_atom_of_its_element": {"Ti 3d": 1.43, "Rh 4d": 0.6, "Zn 3d": 0.01}}, "structure": {"cell": {"a": 5.474, "c": 4.3}, "sites": [["Ti", "1a", 0, 0, 0], ["Rh", "1d", "1/3", "2/3", 0.5], ["Zn", "3j", 0.5027, 0.4973, 0], ["Zn", "3k", 0.8329, 0.1671, 0.5]], "relaxed_in": "r²SCAN", "starting_structure": "a calculated one from the Alexandria database"}, "ground_state": {"method": "r²SCAN", "program": "our DFT code", "energy_above_hull_meV_per_atom": 86, "magnetic_order": "none"}, "notes_on_the_results": {"notes": ["Within 1.5 eV of the Fermi level the density of states, per eV and atom and averaged over about 0.1 eV, is highest (0.92) at −0.95 eV. It stays above half of that from −1.38 to −0.73 eV. Within 1.5 eV of the Fermi level it is lowest (0.17) at −0.35 eV."]}, "run_times": {"this_property": ["Our DFT code, r²SCAN single point with density of states (8 atoms, 8×8×8 k-mesh, 2,940-point k-mesh for the density of states): 1.7 min on 4 vCPUs (Intel Xeon)."]}}